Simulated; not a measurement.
{"property": "formation energy and charge levels of a defect in a 2D semiconductor or insulator", "host": "monolayer WS₂ (2H)", "formula": "WS2", "defect": "Mg on a site of W", "symbol": "Mg_W", "series": ["Atoms on a site of W, in monolayer WS₂, with what is put in changing", "Monolayers with Mg on the site of a cation, with the host changing"], "method": "Plane-wave PAW DFT in our DFT code, on a free-standing monolayer that repeats only in its plane, with no symmetry and no vibrations. r²SCAN+rVV10 made 62 rough relaxations in a cell of 48 sites at one k-point, from different sites, remade bonds, random moves and net spins, and from the lowest neutral shapes among 120 relaxations in the learned potential PET-MAD and in another. r²SCAN+rVV10 relaxed the lowest few at each charge in the main cell of 108 sites at Γ, and HSE06, which has no dispersion here, relaxed the lowest few of those, and each charge's shape at the next. r²SCAN+rVV10 also tried HSE06's lowest. rev-vdW-DF2 relaxed only r²SCAN+rVV10's lowest, or failing that HSE06's. Each of these three functionals has its own lattice, which is held. Forces were brought under 0.025 eV/Å. The charges from −2 to +2 were tried. The screened hybrid is a single point on HSE06's structure. It is r²SCAN with a share of exact exchange that follows the sheet's calculated screening, from 7% at short range to 100% at long range. Spin–orbit coupling is only in the values that name it, which are single points with any moment along the normal. Each listed charge's lowest state in the main cell was tested by our DFT code's search for lower electronic states. A charged cell is corrected to a lone defect by our own form of the dielectric-slab correction (after Komsa and others, Phys. Rev. X 4, 031044), with r²SCAN+rVV10's static polarisabilities and the far atoms' potentials.", "lab_check_and_known_error": "This kind missed its lab check for levels, sites and ionisation energies, and passed it for the type of doping. The levels were measured by tunnelling in Mo and W dichalcogenides on substrates, while these sheets are free, and are themselves uncertain by 0.1 to 0.35 eV. With spin–orbit shifts added, HSE06's one-electron levels missed 21 measured depths by 0.30 eV on average (14% of the gap, against a mark of 10%), mostly by being shallower, and ordered 87% of clearly different pairs rightly. Its charge transition levels missed 12 by 0.29 eV (15%), the screened hybrid's by 0.27 (14%), and both ordered only 55% rightly. HSE06 had the measured type of doping in 24 of 26 cases, and the site, shape or spin in 10 of 14, some of them measured on thicker crystals, and two hosts' ionisation energies missed by 3% on average. Before doubtful measurements were set aside those were 25 of 29, 10 of 15 and, for three hosts, 6%. No formation energy was checked against a measurement. In r²SCAN+rVV10, and mostly in Mo and W dichalcogenides, a cell about twice as large moved formation energies and levels by 0.02 eV on average (under 1% of the mean energy or gap), though a shallow carrier's can move by 0.2. In that functional VASP repeated 49 formation energies to 0.02 eV on average (0.7% of their mean size), and 99 levels to under 0.01 eV (0.3% of the gap). In 59 cases from across this kind, a search with three times the starts found an HSE06 state that was over 0.1 eV lower (4% of a typical gap) at 10 of 195 charges, by up to 0.85 eV, though at none in a Mo or W dichalcogenide.", "definitions": "A defect counts as named while its guests stay near their sites and no other atom leaves its own by most of a bond. Other defects of the same atoms, such as swaps, weren't searched in full. Charge transition levels are thermodynamic, between the lowest shapes and spins found at each charge, and include the weakly screened energy of charging a sheet in vacuum. Of the band gaps, only the screened hybrid's and G₀W₀'s have that energy too, so a level just beyond another method's edge (a negative depth) can be inside a free sheet's gap. The screened hybrid's depths can be a few tenths of an eV too large, as its gap is mostly wider than G₀W₀'s and lacks spin–orbit coupling. A substrate or a dielectric would narrow the gap, and make donors and acceptors shallower. A carrier spreads over the cell if its mean weight on the outer half of the atoms is over 60% of that on all. A charge that is only such a carrier isn't counted, and a method that doesn't hold a charge has no value for its levels. A defect that is positive at mid-gap acts as a donor, and one that is negative as an acceptor, while a neutral one may still be a deep trap. There two charges are given where a level lies within 0.1 eV, and a neutral defect's spread carrier counts as given up. The screening length is 2π times the in-plane polarisability. One-electron levels are Kohn–Sham eigenvalues above that method's valence band, aligned by the far atoms with no charge correction. They're among the ten bands on either side of the last filled one, less those that spread over the cell. Without spin or spin–orbit coupling each holds two electrons. HSE06's solid reservoirs have r²SCAN+rVV10's cells, which are scaled to its own minimum unless they hold layers, chains or molecules. In a limit that is rich in one of the host's elements, the monolayer sets the other's, and no further compound is considered. A method in which the monolayer is unstable against its elements has no such limits. Heights count from the bent sheet, and nearest atoms are in Å from the defect's middle, with z along the normal. Moments are Hirshfeld's. A small v is a vacancy.", "notes": ["Mg_W(0) has another spin within 0.05 eV in HSE06, so its spin is undecided.", "Mg_W(0) ended with other moments in r²SCAN+rVV10 with spin–orbit coupling than it started with.", "Mg_W(-2) has opposed moments in HSE06, which favours them, so it may be a broken-symmetry stand-in for the true spin state. Its largest moment is 0.3 μB there, and 0.0 in r²SCAN+rVV10, where a search found a state only 4 meV lower, probably with moments.", "In HSE06 the level to the charge +2 lies well inside the valence band, and isn't listed.", "In HSE06 the charge -2 is stable over less than 0.15 eV, which is within the method's error."], "host_values": {"lattice_constants_Å": {"HSE06": [3.159], "r²SCAN+rVV10": [3.17], "rev-vdW-DF2": [3.173]}, "bonds_in_HSE06_Å": {"W–S": [2.4]}, "band_gap_eV": {"HSE06": 2.36, "screened hybrid": 2.93, "r²SCAN+rVV10": 1.97, "rev-vdW-DF2": 1.86, "r²SCAN+rVV10 with spin–orbit coupling": 1.71, "G₀W₀ from r²SCAN, on HSE06's structure": 2.7}, "valence_band_from_the_vacuum_eV": {"HSE06": -6.11, "screened hybrid": -6.43, "r²SCAN+rVV10": -5.95, "rev-vdW-DF2": -5.93, "r²SCAN+rVV10 with spin–orbit coupling": -5.72}, "static_screening_length_in_r²SCAN+rVV10_Å": 37.7, "formation_energy_eV_per_formula_unit": {"HSE06": -2.74, "r²SCAN+rVV10": -2.55, "rev-vdW-DF2": -2.49}}, "formation_energy_when_neutral_eV": {"from hcp Mg and bcc W": {"HSE06": 3.74, "r²SCAN+rVV10": 3.17, "rev-vdW-DF2": 3.24}, "on the two limits": "They are lower bounds, since a guest's own compounds with the host's elements may form first, which can raise them by several eV.", "W-rich, with Mg from hcp Mg": {"HSE06": 3.74, "r²SCAN+rVV10": 3.17, "rev-vdW-DF2": 3.24}, "S-rich, with Mg from hcp Mg": {"HSE06": 1.0, "r²SCAN+rVV10": 0.62, "rev-vdW-DF2": 0.75}}, "charge_with_the_Fermi_level_at_mid_gap": {"HSE06": "0 or -1", "screened hybrid": "0 or -1", "r²SCAN+rVV10": "0 or -1", "rev-vdW-DF2": "0 or -1"}, "charges_stable_within_the_gap": {"HSE06": [1, 0, -1, -2], "screened hybrid": [1, 0, -1, -2]}, "charge_transition_levels": [{"transition": "(+1/0)", "from_the_vacuum_eV": {"HSE06": -5.94, "screened hybrid": -5.96, "r²SCAN+rVV10": -5.94, "rev-vdW-DF2": -5.94, "r²SCAN+rVV10 with spin–orbit coupling": -5.88}, "above_the_valence_band_eV": {"HSE06": 0.17, "screened hybrid": 0.47, "r²SCAN+rVV10": 0.02, "rev-vdW-DF2": -0.02, "r²SCAN+rVV10 with spin–orbit coupling": -0.16}, "below_the_conduction_band_eV": {"HSE06": 2.19, "screened hybrid": 2.46, "r²SCAN+rVV10": 1.96, "rev-vdW-DF2": 1.88, "r²SCAN+rVV10 with spin–orbit coupling": 1.87}}, {"transition": "(0/-1)", "from_the_vacuum_eV": {"HSE06": -4.96, "screened hybrid": -4.97, "r²SCAN+rVV10": -4.93, "rev-vdW-DF2": -4.98, "r²SCAN+rVV10 with spin–orbit coupling": -4.9}, "above_the_valence_band_eV": {"HSE06": 1.16, "screened hybrid": 1.46, "r²SCAN+rVV10": 1.02, "rev-vdW-DF2": 0.95, "r²SCAN+rVV10 with spin–orbit coupling": 0.83}, "below_the_conduction_band_eV": {"HSE06": 1.2, "screened hybrid": 1.46, "r²SCAN+rVV10": 0.95, "rev-vdW-DF2": 0.92, "r²SCAN+rVV10 with spin–orbit coupling": 0.89}}, {"transition": "(-1/-2)", "from_the_vacuum_eV": {"HSE06": -3.84, "screened hybrid": -3.87, "r²SCAN+rVV10": -3.9, "rev-vdW-DF2": -4.0, "r²SCAN+rVV10 with spin–orbit coupling": -3.87}, "above_the_valence_band_eV": {"HSE06": 2.28, "screened hybrid": 2.56, "r²SCAN+rVV10": 2.06, "rev-vdW-DF2": 1.93, "r²SCAN+rVV10 with spin–orbit coupling": 1.85}, "below_the_conduction_band_eV": {"HSE06": 0.09, "screened hybrid": 0.37, "r²SCAN+rVV10": -0.08, "rev-vdW-DF2": -0.07, "r²SCAN+rVV10 with spin–orbit coupling": -0.14}}], "agreement_of_the_methods": "HSE06, r²SCAN+rVV10 and rev-vdW-DF2 agree on the sign of the formation energy from the elements, and span 0.57 eV, or 15% of the largest. HSE06, screened hybrid, r²SCAN+rVV10 and rev-vdW-DF2 agree on its charge at mid-gap, though a level lies close to there. From the vacuum, the 4 functionals' (+1/0) levels span 0.02 eV, or 1% of HSE06's gap. From the vacuum, the 4 functionals' (0/-1) levels span 0.05 eV, or 2% of HSE06's gap. From the vacuum, the 4 functionals' (-1/-2) levels span 0.16 eV, or 7% of HSE06's gap.", "states": [{"charge": 1, "method": "HSE06", "net_spin_μB": 1, "structure": "One Mg lies on a site of W, with 6 S at 2.50 (×4) and 2.54 (×2) Å and 6 W at 3.24 (×4) and 3.28 (×2) Å.", "largest_moments_μB": ["W 0.28", "W 0.27", "W 0.08", "W 0.07"], "Bader_charges_e": ["Mg +1.68"], "one_electron_levels_in_the_gap_eV": {"HSE06": ["0.18: up, filled, 63% on W, 35% on S", "0.73: up, empty, 60% on W, 38% on S", "1.04: up, empty, 57% on W, 39% on S", "2.20: up, empty, 76% on W, 23% on S", "0.77: down, empty, 60% on W, 37% on S", "0.85: down, empty, 61% on W, 36% on S", "1.34: down, empty, 59% on W, 38% on S"], "r²SCAN+rVV10 with spin–orbit coupling": ["0.23: empty", "0.27: empty", "0.44: empty", "0.50: empty", "0.73: empty", "1.58: empty"]}, "charge_correction_eV": 0.73, "nearest_atoms": ["Mg 0.00 0.00 0.00", "S -0.01 1.95 -1.56", "S -0.01 1.95 1.56", "S 1.69 -0.99 -1.56", "S 1.69 -0.98 1.56", "S -1.73 -1.00 1.56", "S -1.73 -1.00 -1.56", "W 3.23 -0.02 0.00", "W 1.59 2.81 0.00", "W -1.56 2.84 0.00", "W 1.68 -2.77 0.00", "W -3.28 -0.08 0.00", "W -1.71 -2.80 0.00"]}, {"charge": 0, "method": "HSE06", "net_spin_μB": 2, "structure": "One Mg lies on a site of W, with 6 S at 2.51 Å and 6 W at 3.24 Å.", "largest_moments_μB": ["W 0.25", "W 0.25", "W 0.23", "W 0.23", "W 0.21", "W 0.21"], "Bader_charges_e": ["Mg +1.68"], "one_electron_levels_in_the_gap_eV": {"HSE06": ["0.37 (×2): up, filled, 61% on W, 37% on S", "0.99: up, empty, 56% on W, 40% on S", "2.21: up, empty, 76% on W, 24% on S", "1.09 (×2): down, empty, 60% on W, 37% on S", "1.59: down, empty, 59% on W, 38% on S"], "r²SCAN+rVV10 with spin–orbit coupling": ["0.20 (×2): filled", "0.48 (×2): empty", "0.77 (×2): empty"]}, "nearest_atoms": ["Mg 0.00 0.00 0.00", "S 1.70 -0.98 -1.56", "S 1.70 -0.98 1.56", "S 0.00 1.97 1.56", "S 0.00 1.97 -1.56", "S -1.71 -0.98 -1.56", "S -1.71 -0.98 1.56", "W 1.66 -2.78 0.00", "W 3.24 -0.05 0.00", "W -1.57 2.84 0.00", "W -3.24 -0.06 0.00", "W -1.67 -2.78 0.00", "W 1.58 2.84 0.00"], "next_states_found": [{"higher_by_eV": {"HSE06": 0.0}, "net_spin_μB": 0, "structure": "One Mg lies on a site of W, with 6 S at 2.49 (×2) and 2.52 (×4) Å and 6 W at 3.22 (×2) and 3.25 (×4) Å. Its moments are opposed (a broken-symmetry state), so this isn't a true gap between multiplets."}]}, {"charge": -1, "method": "HSE06", "net_spin_μB": 1, "structure": "One Mg lies on a site of W, with 6 S at 2.50 Å and 6 W at 3.23 Å.", "largest_moments_μB": ["W 0.31", "W 0.31", "W 0.29", "W 0.29", "W -0.26", "W -0.26"], "Bader_charges_e": ["Mg +1.68"], "one_electron_levels_in_the_gap_eV": {"HSE06": ["0.50: up, filled, 58% on W, 40% on S", "0.59: up, filled, 59% on W, 38% on S", "1.47: up, empty, 59% on W, 37% on S", "0.53: down, filled, 58% on W, 40% on S", "1.34: down, empty, 60% on W, 37% on S", "1.71: down, empty, 59% on W, 38% on S"], "r²SCAN+rVV10 with spin–orbit coupling": ["0.25: filled", "0.34: filled", "0.46: filled", "0.75: empty", "0.86: empty", "1.05: empty"]}, "charge_correction_eV": 0.82, "nearest_atoms": ["Mg 0.00 0.00 0.00", "S 1.69 -0.98 1.56", "S 1.69 -0.98 -1.56", "S -1.69 -0.98 1.56", "S -1.69 -0.98 -1.56", "S 0.00 1.95 1.57", "S 0.00 1.95 -1.57", "W -1.64 -2.79 0.00", "W 1.64 -2.79 0.00", "W -1.58 2.82 0.00", "W -3.23 -0.07 0.00", "W 1.58 2.82 0.00", "W 3.24 -0.06 0.00"], "next_states_found": [{"higher_by_eV": {"HSE06": 0.06}, "net_spin_μB": 3, "structure": "One Mg lies on a site of W, with 6 S at 2.50 Å and 6 W at 3.23 Å."}]}, {"charge": -2, "method": "HSE06", "net_spin_μB": 0, "structure": "One Mg lies on a site of W, with 6 S at 2.49 (×4) and 2.51 (×2) Å and 6 W at 3.21 (×3), 3.23 and 3.25 (×2) Å.", "largest_moments_μB": ["W 0.31", "W -0.31", "W -0.17", "W 0.17", "W 0.12", "W -0.12"], "Bader_charges_e": ["Mg +1.69"], "one_electron_levels_in_the_gap_eV": {"HSE06": ["0.76: up, filled, 57% on W, 41% on S", "0.90: up, filled, 60% on W, 37% on S", "1.71: up, empty, 58% on W, 38% on S", "0.76: down, filled, 57% on W, 41% on S", "0.91: down, filled, 60% on W, 37% on S", "1.71: down, empty, 58% on W, 38% on S"], "r²SCAN+rVV10 with spin–orbit coupling": ["0.54 (×2): filled", "0.73 (×2): filled", "1.05 (×2): empty"]}, "charge_correction_eV": 3.22, "nearest_atoms": ["Mg 0.00 0.00 0.00", "S -0.01 1.94 1.56", "S -0.01 1.94 -1.56", "S 1.68 -0.98 1.56", "S 1.67 -0.98 -1.56", "S -1.71 -0.99 -1.56", "S -1.71 -0.99 1.56", "W 3.21 -0.02 0.00", "W 1.59 2.79 0.00", "W -1.58 2.81 0.00", "W 1.65 -2.77 0.00", "W -3.25 -0.05 0.00", "W -1.67 -2.79 0.00"], "next_states_found": [{"higher_by_eV": {"HSE06": 0.09}, "net_spin_μB": 2, "structure": "One Mg lies on a site of W, with 6 S at 2.48 (×4) and 2.52 (×2) Å and 6 W at 3.21 (×2), 3.22 (×2) and 3.26 (×2) Å."}]}], "run_times": ["r²SCAN+rVV10 single point in our DFT code (48 atoms): 13 s on 4 vCPUs (AMD EPYC).", "r²SCAN+rVV10 rough relaxations of the search, up to eight in turn, in our DFT code, 17 runs (48 atoms): 38 to 2,400 s each on 4 vCPUs (AMD EPYC, Intel Xeon).", "relaxations with a learned potential, and not DFT (48 atoms): 13 s on one shared H100.", "relaxations with the learned potential PET-MAD, and not DFT (48 atoms): 72 s on 16 vCPUs (Intel Xeon).", "r²SCAN+rVV10 single point in our DFT code, 7 runs (108 atoms): 21 to 298 s each on 16 vCPUs (AMD EPYC, Intel Xeon).", "r²SCAN+rVV10 relaxation in our DFT code, 8 runs (108 atoms): 37 to 178 s each on 16 vCPUs (AMD EPYC, AMD EPYC 9755, Intel Xeon).", "HSE06 single point in our DFT code (108 atoms): 15 s on one H200.", "HSE06 relaxation in our DFT code, 11 runs (108 atoms): 12 to 25 s each on one H100.", "HSE06 search for a lower electronic state in our DFT code, 5 runs (108 atoms): 34 to 44 s each on one H100.", "r²SCAN+rVV10 search for a lower electronic state in our DFT code, 6 runs (108 atoms): 215 to 1,792 s each on 16 vCPUs (Intel Xeon).", "screened hybrid single point in our DFT code (108 atoms): 20 s on one H200.", "screened hybrid single point with a search for a lower electronic state in our DFT code, 5 runs (108 atoms): 47 to 103 s each on one H100.", "rev-vdW-DF2 single point in our DFT code (108 atoms): 19 s on 16 vCPUs (AMD EPYC).", "rev-vdW-DF2 relaxation with a search for a lower electronic state in our DFT code, 5 runs (108 atoms): 59 to 191 s each on 16 vCPUs (AMD EPYC, Intel Xeon).", "r²SCAN+rVV10 spin–orbit single point in our DFT code (108 atoms): 9 s on one H200.", "r²SCAN+rVV10 spin–orbit single point with a search for a lower electronic state in our DFT code, 5 runs (108 atoms): 15 to 124 s each on one H100."]}